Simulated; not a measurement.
{"formula": "Sb2O3", "space_group": "Pccn", "property": "relaxed structure and formation energy", "method": {"name": "r²SCAN", "program": "our DFT code", "known_error": "On oxides and halides in our tests, it missed measured formation enthalpies by 0.07 eV per atom and volumes by 1% on average. Its competing phases and elements may have used one too. Put on one zero, their energies agreed within 0.13 meV per atom in nine of ten, but about one magnetic run in fifty ended in another state."}, "notes": ["The values with spin–orbit coupling rest on a further run, with no atom moved. All the others leave it out. In our tests on six compounds, our DFT code and VASP differed by 0.01 eV per atom on average in the coupling's effect on the formation energy.", "The hull is built from a list of measured and predicted phases of these elements, in the same method. Most of those were relaxed by a learned potential and then loosely by DFT, which in a few left the potential's cell as it was.", "A label such as O1 counts that element's sites, in the structure's order.", "The formation energy is relative to rhombohedral Sb and O₂ molecules.", "The gap in r²SCAN is typically 20 to 30% too narrow, by our tests."], "caution": "Some of these results are doubtful; see the notes after them.", "values": {"formation_energy_eV_per_atom": -1.403, "energy_above_hull_meV_per_atom": 0, "cohesive_energy_eV_per_atom": 4.13, "band_gap_eV": 2.66, "gap_is_direct": true, "least_direct_gap_eV": 2.66, "density_g_per_cm3": 5.66, "volume_Å3_per_atom": 17.12, "magnetic_order": "none", "formation_energy_with_spin_orbit_eV_per_atom": -1.389, "band_gap_with_spin_orbit_eV": 2.65, "least_direct_gap_with_spin_orbit_eV": 2.65, "dimensions_of_bonding": 3, "is_polar": false, "nearest_neighbours_Å": {"Sb–O": 1.99}, "neighbours": {"Sb": "5 O (3 at 1.99 to 2.03 and 2 at 2.55 to 2.64 Å) [SbO₃ trigonal pyramid]", "O1": "4 Sb (2 at 2.03 and 2 at 2.64 Å, the nearest two 131° apart)", "O2": "3 Sb (1 at 1.99, 1 at 2.02 and 1 at 2.55 Å, the nearest two 116° apart)"}, "shortest_distances_of_other_pairs_Å": {"Sb–Sb": 3.4}, "lowest_mixture_of_other_formulas": [{"formula": "SbO2", "space_group": "C2/c", "share_of_atoms": 0.9, "formation_energy_eV_per_atom": -1.499, "structure_is_from": "the Materials Project"}, {"formula": "Sb", "share_of_atoms": 0.1}], "energy_above_that_mixture_meV_per_atom": -55}, "measured": ["Measured at an unlisted temperature: a = 4.911 Å, b = 12.464 Å and c = 5.412 Å (Svensson, Acta Crystallographica B, 1974; COD 9007587). The relaxed volume is 3.4% larger. In the measured cell, the relaxed fractional coordinates put every atom within 0.03 Å of its measured place.", "The calculation began from the structure of COD 9008062 (Buerger and Hendricks, Zeitschrift für Kristallographie, 1938, doi:10.1524/zkri.1938.98.1.1).", "The measured enthalpy of formation is −1.469 eV per atom, at 298 K, taken here to be of the form with space group Pccn (quoted by Majzlan et al., European Journal of Mineralogy, 2021).", "The measured optical gap is 3.32 eV, taking the transition as direct, at an unstated temperature, by diffuse reflectance, on a powder, taken here to be of the form with space group Pccn (Abdellatif et al., Reaction Kinetics, Mechanisms and Catalysis, 2023).", "The measured bulk modulus is 27 ± 2 GPa, from a fitted equation of state (Sans et al., 2021).", "The measured melting point is 929 K (assessed by Kracek, U.S. Geological Survey Bulletin 1144-D, 1963).", "The measured standard entropy is 24.6 J/(K·mol of atoms), at 298 K (assessed by Robie and Hemingway, U.S. Geological Survey Bulletin 2131, 1995).", "The measured linear thermal expansion is 15.9 × 10⁻⁶/K, along a, in the linear range up to 300 K, by neutron diffraction, on a powder (Moseley et al., Crystals, 2023). In this crystal's measurements the axes have been renamed where needed, so that they should be the calculated cell's. The papers may name them otherwise.", "The measured linear thermal expansion is 12.9 × 10⁻⁶/K, along b, in the linear range up to 300 K, by neutron diffraction, on a powder (Moseley et al., Crystals, 2023). In this crystal's measurements the axes have been renamed where needed, so that they should be the calculated cell's. The papers may name them otherwise.", "The measured linear thermal expansion is 9.2 × 10⁻⁶/K, along c, in the linear range up to 300 K, by neutron diffraction, on a powder (Moseley et al., Crystals, 2023). In this crystal's measurements the axes have been renamed where needed, so that they should be the calculated cell's. The papers may name them otherwise.", "The measured highest Raman-active phonon that isn't an LO mode is 683 cm⁻¹, by Raman scattering (Sans et al., 2021).", "The measured refractive index is 2.18, for visible light polarised along a (quoted by the Handbook of Mineralogy). In this crystal's measurements the axes have been renamed where needed, so that they should be the calculated cell's. The papers may name them otherwise.", "The measured refractive index is 2.35, for visible light polarised along b (quoted by the Handbook of Mineralogy). In this crystal's measurements the axes have been renamed where needed, so that they should be the calculated cell's. The papers may name them otherwise.", "A measured enthalpy of formation is usually for about 298 K, and from the elements in their standard states. It includes zero-point motion and the heat that the compound and its elements take up from 0 K, which a calculated formation energy leaves out.", "Measured: band gap 3.32 eV (powder, UV-Vis diffuse reflectance).", "Measured on Sb2O3 (phase not stated): cohesive energy 4.14 eV per atom (heats of formation).", "Measured on Sb2O3 (phase not stated): cohesive energy 4.0547 eV per atom (0 K).", "Measured: density 5.8 g/cm³ (valentinite).", "Measured: density 5780 kg/m³, or 5.78 g/cm³ (valentinite, 293 K).", "Measured: density 5.67 g/cm³ (valentinite, listed as specific gravity).", "Measured: formation enthalpy -165.4 kcal/mol (orthorhombic).", "Measured: formation enthalpy -1417 kJ/mol for Sb4O6 (orthorhombic, single crystal, 298 K).", "Measured: formation enthalpy -166.9 kcal/mol, or -1.447 eV/atom (valentinite).", "Measured: optical gap 3.3 eV (orthorhombic).", "Measured: volume 16.56 Å³/atom (diffraction)."], "structure": {"cell": {"a": 5.029, "b": 12.519, "c": 5.438}, "sites": [["Sb", "8e", 0.0465, 0.1274, 0.1786], ["O", "4c", 0.25, 0.25, 0.5247], ["O", "8e", 0.152, 0.0592, 0.8567]], "relaxed_in": "r²SCAN", "before_relaxation": {"source": "a measured one from the Crystallography Open Database", "space_group": "Pccn", "cell": {"a": 4.92, "b": 12.46, "c": 5.42}, "sites": [["Sb", "8e", 0.0444, 0.1283, 0.179], ["O", "4c", 0.25, 0.25, 0.425], ["O", "8e", 0.147, 0.058, 0.861]]}}, "notes_on_the_results": {"notes": ["DFT reaches this structure both by itself and after a learned potential has taken the relaxation's first steps. No distortion of lower symmetry was looked for, except any that an order of spins or orbitals brings, so the crystal may be unstable against one.", "The crystal's relaxation moved far from the starting structure.", "Through its 5 O, Sb shares edges with 4 Sb, and corners with 4 Sb (Sb–O–Sb 123 to 131°).", "Another structure of this formula, a measured one (COD 9007609) in space group Fd-3m, made of separate Sb₄O₆ molecules, lies 2 meV per atom below the crystal, which counts as a tie, and its volume is about 5% larger.", "The relaxed crystal is itself among the listed phases, one from the Materials Project, and the Materials Project or the COD lists a sample in its space group.", "No moments survive from a start with parallel spins.", "The band gap is direct, at Γ."]}, "run_times": {"relaxation_and_ground_state": ["Our DFT code, r²SCAN single point, 3 runs (20 atoms): from 8 s (18 k-points) to 19 s (32 k-points, spin-polarised) on 4 vCPUs (AMD EPYC), summing to 41 s.", "Our DFT code, r²SCAN relaxation, 2 runs (20 atoms): 8 s (120 k-points, 2 steps) and 10 s (32 k-points, 8 steps) on 16 vCPUs (AMD EPYC).", "Our DFT code, r²SCAN relaxation, 2 runs (20 atoms, 18 k-points): 8 s (6 steps) and 12 s (8 steps) on 4 vCPUs (AMD EPYC).", "Our DFT code, r²SCAN single point with band energies (20 atoms, 36 k-points, bands at 70 k-points): 11 s on 16 vCPUs (AMD EPYC).", "Our DFT code, r²SCAN single point with band energies (20 atoms, 36 k-points, bands at 4 k-points): 11 s on 4 vCPUs (AMD EPYC).", "Our DFT code, r²SCAN+SOC single point with band energies (20 atoms, 18 k-points, bands at 12 k-points): 14 s on 16 vCPUs (AMD EPYC).", "Together these used 16 vCPU-minutes."]}}